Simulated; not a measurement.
{"formula": "Sr4V2O9", "space_group": "P-3c1", "property": "electric field gradients and quadrupole couplings", "method": {"name": "r²SCAN", "program": "dft", "known_error": "In our tests on 74 crystals, 83 quadrupole couplings of various elements lay typically 10% from the measured ones, and within 25% four times in five, though small ones can be far off."}, "notes": ["The gradients are for atoms at rest. Vzz is the tensor's principal value of largest size. A coupling is the size of eQVzz/h, for the isotope's tabulated quadrupole moment Q (Stone, IAEA, INDC(NDS)-0833, 2021). A site's number counts its element's sites in the structure's order.", "The remaining notes are on the crystal's structure and ground state.", "In our tests on thirteen oxides of pentavalent V, the gap in r²SCAN was from 13% narrower than the measured one to 30% wider, and more often wider."], "caution": "Some of these results are doubtful; see the notes after them.", "structure": {"cell": {"a": 5.773, "c": 14.731}, "sites": [["Sr", "4d", "1/3", "2/3", 0.035], ["Sr", "4d", "1/3", "2/3", 0.2995], ["V", "4c", 0, 0, 0.1499], ["O", "6f", 0.243, 0, 0.25], ["O", "12g", 0.0472, 0.2957, 0.9062]], "relaxed_in": "r²SCAN", "starting_structure": "a guess, made by putting other elements into a known structure and scaling its cell"}, "values": {"sites": {"Sr1": {"Vzz_1e21_V_per_m2": 5.24, "asymmetry": 0.0, "isotope": "87Sr", "quadrupole_coupling_size_MHz": 38.7, "highest_NQR_line_MHz": 6.44}, "Sr2": {"Vzz_1e21_V_per_m2": 10.5, "asymmetry": 0.0, "isotope": "87Sr", "quadrupole_coupling_size_MHz": 77.3, "highest_NQR_line_MHz": 12.9}, "V": {"Vzz_1e21_V_per_m2": 0.92, "asymmetry": 0.0, "Vzz_axis": "along c", "isotope": "51V", "quadrupole_coupling_size_MHz": 1.15, "highest_NQR_line_MHz": 0.247}, "O1": {"Vzz_1e21_V_per_m2": -6.15, "asymmetry": 0.3, "isotope": "17O", "quadrupole_coupling_size_MHz": 3.81, "highest_NQR_line_MHz": 1.12}, "O2": {"Vzz_1e21_V_per_m2": -3.08, "asymmetry": 0.83, "isotope": "17O", "quadrupole_coupling_size_MHz": 1.91, "highest_NQR_line_MHz": 0.518}}}, "ground_state": {"method": "r²SCAN", "program": "dft", "energy_above_hull_meV_per_atom": 233, "magnetic_order": "none"}, "notes_on_the_results": {"notes": ["By Löwdin's projections, V's d orbitals hold 3.13 electrons, and dxy + dx²−y² − (dxz + dyz)/2 − dz² is −0.01, with z along the axis of Vzz. These counts move charge from anions to cations, so they compare only between sites with like neighbours, and to about 0.03 electron. A positive imbalance makes Vzz more positive, but uneven p orbitals, which aren't counted, often outweigh it.", "Where the asymmetry is near 1, Vzz's sign and axis say little."]}, "run_times": {"this_property": ["r²SCAN single point with electric field gradients (30 atoms, 144 k-points): 9 s on 16 vCPUs (AMD EPYC).", "r²SCAN single point (30 atoms, 144 k-points): 14 s on 16 vCPUs (AMD EPYC).", "Together these used 6.1 vCPU-minutes."]}}